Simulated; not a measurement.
{"formula": "NiCO3", "space_group": "R-3c", "property": "the elastic constants, and the bulk, shear and Young's moduli", "method": {"name": "small strains, starting from the crystal as relaxed in vdW-DF3-opt2", "program": "VASP 6.6.1", "run_in": "vdW-DF3-opt2", "as_run": ["VASP strained the relaxed crystal, in vdW-DF3-opt2."], "by_quantity": ["bulk modulus: vdW-DF3-opt2, Hill's mean"], "in_general": "The cell is strained slightly along each independent direction, its atoms are relaxed, and the elastic constants are read from the stresses, in the ground state's own method and magnetic order. The moduli are Hill's means for a dense polycrystal at 0 K. They say how a perfect crystal gives at first, and nothing of when it yields or breaks. Our DFT code, VASP or ABINIT gives the forces and stresses, and our own scripts fit the constants to them. Outside our DFT code they also relax the atoms, and they correct VASP's stress for its cutoff."}, "notes": ["VASP strained the relaxed crystal, in vdW-DF3-opt2."], "values": {"bulk_modulus_in_GPa": 140, "shear_modulus_in_GPa": 74, "Young's_modulus_in_GPa": 188}, "structure": {"cell": {"a": 4.603, "c": 14.561}, "sites": [["Ni", "6b", 0, 0, 0], ["C", "6a", 0, 0, 0.25], ["O", "18e", 0.281, 0, 0.25]], "relaxed_in": "vdW-DF3-opt2", "starting_structure": "a measured one from the Crystallography Open Database"}, "notes_on_the_results": {"notes": ["Elastic constants in GPa (atoms relaxed under strains of about 1%, x along a and y in the plane of a and b): C₁₁ = 297, C₁₂ = 103, C₁₃ = 86.7, C₃₃ = 169, C₄₄ = 66.5, C₁₄ = 23.4.", "A polycrystal, by Hill's mean: bulk modulus 140 GPa, shear modulus 73.9 GPa, Young's modulus 188 GPa, Poisson's ratio 0.28."]}, "run_times": {"this_calculation": ["The learned potential PET-OMat, finite-difference Hessian to precondition DFT's relaxation, 5 runs (10 atoms): 9 to 11 s each on 4 vCPUs (AMD EPYC), summing to 51 s.", "VASP, vdW-DF3-opt2 relaxation in a fixed cell for the elastic constants, 5 runs (10 atoms, 200 k-points, spin-polarised): from 2.4 min (2 steps) to 5.6 min (3 steps) on 16 vCPUs, summing to 21 min.", "Together these used 5.8 vCPU-hours."]}}